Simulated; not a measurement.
{"material": "amorphous Si₄₂Al₂₃Zr₂₃Sr₁₂ oxynitride with 44% N", "nominal_atomic_percent": {"Al": 9.4, "N": 26.02, "O": 33.11, "Si": 17.17, "Sr": 4.9, "Zr": 9.4}, "how_its_cells_were_made": "The learned potential PET-MAD-S 1.6 cooled 6 melts of about 101 atoms (starting temperature 3900 to 4200 K) at 86 to 91 K/ps, with its pressure corrected to DFT's, to 45% of their starting temperature, and then to 300 K in a few ps. VASP, in r²SCAN+rVV10 without spin, then relaxed each glass's atoms and volume at 0 K. Springs kept the hot anions from pairing. So fast a quench leaves more disorder than a real glass has, and the composition may really crystallise or unmix.", "cell": "Number 3 of 6. One cell's values scatter about the glass's.", "atoms_in_the_cell": {"Al": 10, "N": 26, "O": 33, "Si": 17, "Sr": 5, "Zr": 9}, "structure": {"method": "A learned potential's quench, last relaxed in r²SCAN+rVV10 by our DFT code.", "cubic_cell_side_angstrom": 10.88, "positions_angstrom": {"Al": [[4.26, 2.56, 1.19], [2.61, 3.26, 7.52], [0.22, 10.73, 6.44], [4.97, 8.48, 1.28], [8.11, 0.18, 5.83], [10.85, 2.68, 9.9], [10.52, 1.22, 4.06], [9.57, 0.0, 9.13], [3.1, 6.47, 7.48], [8.03, 1.99, 8.54]], "N": [[2.76, 3.35, 5.71], [1.62, 9.55, 5.84], [2.98, 1.23, 1.43], [9.27, 1.65, 9.9], [1.73, 2.83, 3.35], [1.3, 5.98, 2.64], [4.68, 9.88, 6.29], [3.05, 0.65, 4.58], [0.84, 9.04, 2.09], [1.45, 2.98, 8.9], [9.53, 5.49, 3.27], [0.77, 3.01, 0.7], [4.8, 4.71, 3.95], [3.47, 4.2, 1.52], [7.35, 3.73, 3.77], [8.91, 10.33, 1.91], [1.41, 8.42, 9.97], [8.75, 4.46, 5.72], [6.07, 4.3, 6.36], [4.91, 0.39, 10.29], [0.49, 0.67, 2.46], [7.51, 9.31, 6.43], [3.49, 9.53, 1.1], [7.81, 3.77, 8.82], [8.55, 8.04, 3.49], [3.98, 7.01, 1.64]], "O": [[2.29, 0.16, 9.94], [3.68, 9.1, 4.03], [10.71, 10.41, 10.76], [6.44, 6.74, 5.2], [8.6, 4.26, 0.83], [7.38, 1.88, 5.76], [4.49, 2.94, 10.32], [8.78, 7.01, 7.16], [6.4, 8.91, 2.27], [5.73, 8.0, 10.56], [10.31, 8.95, 6.86], [8.77, 9.22, 8.92], [6.05, 5.13, 1.67], [10.22, 6.87, 0.94], [10.26, 4.44, 9.91], [0.71, 1.44, 5.53], [7.16, 10.42, 4.15], [1.44, 7.04, 7.16], [6.09, 6.68, 8.31], [0.34, 10.69, 8.34], [1.53, 5.73, 10.81], [9.73, 0.02, 5.11], [8.8, 0.66, 7.52], [3.98, 6.3, 5.97], [4.65, 5.57, 10.37], [6.33, 1.47, 8.47], [5.69, 2.57, 2.17], [10.82, 7.3, 5.04], [9.69, 2.66, 3.55], [3.07, 4.88, 8.23], [3.89, 2.03, 8.01], [8.26, 6.07, 9.73], [3.81, 7.53, 8.71]], "Si": [[7.86, 9.49, 2.91], [5.95, 4.03, 2.91], [0.76, 8.13, 6.19], [4.9, 1.73, 9.25], [1.45, 2.02, 1.87], [5.27, 5.49, 5.39], [8.63, 4.52, 10.09], [1.11, 10.0, 9.69], [4.5, 5.52, 1.16], [8.73, 8.66, 7.38], [3.24, 10.0, 5.39], [10.56, 10.27, 1.56], [3.47, 0.07, 0.16], [5.05, 6.91, 9.52], [7.32, 3.5, 5.51], [9.03, 4.08, 4.0], [2.12, 2.07, 4.85]], "Sr": [[8.09, 1.88, 1.42], [5.88, 9.69, 8.57], [10.69, 6.78, 9.2], [7.78, 6.83, 1.15], [4.94, 1.76, 5.93]], "Zr": [[7.45, 5.39, 7.7], [2.5, 10.29, 2.77], [10.82, 4.9, 1.3], [8.69, 6.66, 4.94], [10.71, 7.39, 2.93], [5.93, 8.9, 5.06], [2.57, 4.13, 10.15], [2.04, 7.6, 0.81], [2.69, 4.66, 3.56]]}}, "density": {"method": "The volume that VASP's r²SCAN+rVV10 gave after the learned potential's quench.", "known_error": "It was 4% from the measured density (root mean square) in 45 oxide glasses and dense films.", "g_per_cm3": 3.74}, "thermal_conductivity": {"method": "Calculated by the harmonic theory of Allen and Feldman, in r²SCAN+rVV10 without spin, by our plane-wave PAW DFT code. That relaxed the cell's atoms again at its volume, to 0.003 eV/Å, and found its force constants by perturbation theory, at 500 eV and Γ. They were interpolated to 4×4×4 wavevectors, with the long-ranged forces of the Born charges. A mode's diffusivity sums its couplings to the others by the heat flux, and we gave that sum's delta function a Gaussian's standard deviation of 1.4 meV, which is four spacings of the lower half of the modes. The modes have Bose–Einstein statistics, and the structure is frozen at every temperature. Anharmonicity, the long free paths of sound waves, any electrons' heat and a film's interfaces are left out.", "known_error": "It usually reads low, and it failed its check on films. For about 55 bulk oxide glasses at room temperature, it gave a median 0.8 of the measured value, and 0.65 to 1.1 for eight in ten. About a quarter of those were measured as diffusivities, which we multiplied by our own heat capacities. For 19 oxide and nitride films the median was 0.8 too, but that range was 0.5 to 1.6, and it predicted the changes between one laboratory's films no better than assuming none. In–Zn and In–Ga–Zn oxides read 0.45 to 0.75, and no oxide of Hf or Zr could be checked. Other temperatures are nearly unchecked, and the cold values can be much lower still, as Si₃N₄'s was at 100 K.", "at_300_k_w_per_m_k": 0.875, "along_x_y_and_z_at_300_k_w_per_m_k": [0.926, 0.847, 0.85], "by_temperature_w_per_m_k": {"100 K": 0.401, "150 K": 0.578, "200 K": 0.709, "250 K": 0.804, "300 K": 0.875, "400 K": 0.967, "500 K": 1.02, "600 K": 1.06}}, "dielectric_response": {"method": "Perturbation theory in r²SCAN+rVV10 by our DFT code, on a shifted 2×2×2 mesh, with the ions' part from the harmonic modes at Γ. One soft mode can dominate that part in a cell.", "known_error": "These weren't themselves checked against measurements. In 356 oxide cells both constants were a median 2% above those of a method in VASP, whose static constant erred by about 25% against measured oxides. That one was 1.6 to 1.8 times too high for five of nine films with much La or Zr, and only 0.4 to 0.6 of the four highest measured constants, those of Nb₂O₅, SrTa₂O₆, LaLuO₃ and a bismuth borate.", "electronic_dielectric_constant": 3.84, "static_dielectric_constant": 11.0, "mean_born_charges_e": {"Al": 2.84, "N": -2.51, "O": -2.07, "Si": 3.15, "Sr": 2.54, "Zr": 4.32}}, "run_times": ["r²SCAN+rVV10 relaxation, perturbation theory with a field and Allen–Feldman sums in our DFT code (100 atoms): 470 s on 16 vCPUs (AMD EPYC)."]}